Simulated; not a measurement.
{"formula": "NaCaMn2(HPO4)2(PO4)", "space_group": "C2/c", "property": "orbital make-up of the electronic states", "method": {"name": "r²SCAN+U (U = 1.7 eV on Mn), with Löwdin's projections of the states", "program": "our DFT code", "known_error": "In our tests on eleven compounds of Cr to Ni, VASP's U, which acts on other orbitals than our DFT code's, gave the d states 1 to 9 points more of the valence edge, in one made the lowest empty state another band's, and moved the d states' centre up by up to 0.4 eV and the anion's p down by up to 0.6 in the five where those were compared, while another choice of orbitals often changes a share by 10 to 60% of itself."}, "notes": ["Our DFT code projects the states on free atoms' orbitals, made orthogonal by Löwdin's method, and our own script averages over energy, so counts and shares are approximate.", "A shell's centre is the mean energy of the middle 80% of its filled states, over all its element's atoms, and its marks are the means around their 10% and 90% points. Its count includes its share of the bonds, so a formally empty shell has one too.", "Energies are from the valence-band top, and states are counted down to −12 eV. A shell may have gaps between its marks, so its centre is a mean and needn't be a level. Weight in a distant band can pull a mark far out, and the centre too.", "The U lowers the filled states of the shell that it acts on and raises the empty ones, so these figures depend on its size.", "The shares of the highest filled and the lowest empty state are means over any states that are degenerate with them. Those within 0.3 eV can differ, since a flatter band nearby can outweigh that state.", "The empty d shell of Ca is projected on for the shares, and not for the counts.", "The d shell of Ca is wide enough to take in part of the neighbours' states, so its weight in the filled states can be too high.", "The remaining notes are on the crystal's structure and ground state.", "In our tests on oxides of divalent Mn or Ni, the gap in r²SCAN with a U was mostly too narrow, by up to 1.8 eV.", "r²SCAN+U can choose the wrong magnetic order, or give one to a crystal that really has none."], "caution": "Some of these results are doubtful; see the notes after them.", "values": {"filled_shells": {"Mn 3d": {"electrons_per_atom": 5.2, "centre_eV": -2.08, "lower_mark_eV": -4.9, "upper_mark_eV": -0.3}, "H 1s": {"electrons_per_atom": 0.4, "centre_eV": -9.26, "lower_mark_eV": -10.3, "upper_mark_eV": -5.6}, "P 3p": {"electrons_per_atom": 1.1, "centre_eV": -6.36, "lower_mark_eV": -8.4, "upper_mark_eV": -3.8}, "O 2p": {"electrons_per_atom": 5.1, "centre_eV": -4.18, "lower_mark_eV": -7.7, "upper_mark_eV": -1.8}}, "shares_within_0.3_eV_of_the_valence_band_top_percent": {"Mn 3d": 56, "O 2p": 39, "P 3p": 1, "the rest": 4}, "shares_within_0.3_eV_of_the_conduction_band_bottom_percent": {"H 1s": 4, "O 2p": 2, "Mn 3d": 2, "Ca 3d": 2, "P 3p": 1, "the rest": 88}, "shares_of_the_highest_filled_state_percent": {"Mn 3d": 55, "O 2p": 41, "P 3p": 1, "the rest": 3}, "shares_of_the_lowest_empty_state_percent": {"H 1s": 4, "Ca 3d": 2, "Mn 3d": 1, "P 3p": 1, "O 2p": 1, "the rest": 91}}, "structure": {"cell": {"a": 12.523, "b": 12.452, "c": 6.719, "beta": 115.32}, "sites": [["Na", "4e", 0, 0.052, 0.25], ["Ca", "4e", 0, 0.7131, 0.25], ["Mn", "8f", 0.2184, 0.1631, 0.6408], ["H", "8f", 0.1265, 0.5006, 0.8008], ["P", "4e", 0, 0.3099, 0.25], ["P", "8f", 0.2133, 0.1038, 0.1149], ["O", "8f", 0.0451, 0.2373, 0.4565], ["O", "8f", 0.0984, 0.3821, 0.2411], ["O", "8f", 0.1487, 0.0021, 0.5939], ["O", "8f", 0.1527, 0.4223, 0.8402], ["O", "8f", 0.1601, 0.1691, 0.902], ["O", "8f", 0.2171, 0.1704, 0.3082]], "relaxed_in": "r²SCAN+U (U = 1.7 eV on Mn)", "starting_structure": "a measured one from the Crystallography Open Database"}, "ground_state": {"method": "r²SCAN+U", "program": "our DFT code", "energy_above_hull_meV_per_atom": 0, "magnetic_order": "antiferromagnetic"}, "notes_on_the_results": {"notes": ["What a shell has below the lowest energy that is counted, as in the 2s bands of N, O and F, is left out, so its count can be short. That limit may run through a band here, so the marks and centres of H 1s may depend on it.", "The rest of the states lies in shells that aren't named, such as most elements' outer s, or in no orbital, as between the atoms. At the conduction-band bottom it is so large that the named shells are a poor description. Most metals' empty p shells aren't projected on, so their neighbours' counts and shares take in part of that weight."]}, "run_times": {"this_property": ["Our DFT code, r²SCAN+U single point with density of states, 2 runs (84 atoms, 36 k-points, 225-point k-mesh for the density of states, spin-polarised): 7.3 to 8.1 min each on 16 vCPUs (AMD EPYC).", "Of these, the runs added for the analysis of the shells (methods run: r²SCAN+U) used 2.2 vCPU-hours.", "Of these, the runs added for the analysis of the band edges (methods run: r²SCAN+U) used 2.0 vCPU-hours.", "A calculation may also rest on runs that weren't added for it."]}}